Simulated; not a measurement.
{"series": "Core levels of the products of the adsorption of the dimethylaminosilanes on Ru(0001), with a quarter layer of O in hcp hollows (2×2)", "what_changes": "the number of amino groups", "about": "These values are gathered from the members' own records, and the series may have further members that aren't given here. A pair of members is compared in the methods that have both. The methods disagree on it if two put it in opposite orders, each by more than any stated margin, and it's otherwise too close to tell if one is within that margin. Signs are counted likewise. A percentage is null where the mean size is within the margin. Agreement between methods doesn't show that they're right.", "quantities": [{"quantity": "Si 2p3/2 binding energy from the Fermi level, in eV", "methods_and_checks": ["Plane-wave PAW DFT in VASP 6.6.1, as the difference of total energies with and without a core hole, corrected on a surface for the hole's periodic images. Each functional takes the same structure, which r²SCAN+rVV10 in our DFT code relaxed, mostly from a learned potential's proposal. Each element's binding energies are tied to one measured line, so the functionals' agreement on their size shows little, and it's their changes between members that test them. The runs have a frozen core, and on our test molecules r²SCAN's 2p shifts of Al, Si, P and S were on average 6 to 7% larger than all-electron PySCF's, by up to 0.6 eV, and some metals' were off by as large a share or more. A small shift whose initial- and final-state parts nearly cancel can be off by a larger one. A member with unlike atoms of an element gives the sort that its note names. Unless the quantity names an element, that atom can be of another element from one member to the next, as the one that binds comes first. Outside metals each face has its own zero, its vacuum level, so a change of binding energy between faces includes that of their potentials, and spectra wouldn't show it as it stands. Members can differ in their site and coverage, and their own records have the known errors."], "members": [{"member": "SiH4", "note": "2p3/2 of Si in SiH2, bonded to 2 H, and to 3 Ru of the surface; its sort is unchecked against measurements", "r²SCAN": 99.46, "RPBE": 99.52, "PBEsol": 99.58}, {"member": "SiH3(NMe2)", "note": "2p3/2 of Si in C2H7NSi, bonded to N and H, and to 3 Ru of the surface; its sort is unchecked against measurements", "r²SCAN": 99.78, "RPBE": 99.82, "PBEsol": 99.87}, {"member": "SiH2(NMe2)2", "note": "2p3/2 of Si in C4H12N2Si, bonded to 2 N, and to O and Ru of the surface; its sort is unchecked against measurements", "r²SCAN": 100.44, "RPBE": 100.45, "PBEsol": 100.42}, {"member": "SiH(NMe2)3", "note": "2p3/2 of Si in C6H18N3Si, bonded to 3 N, and to O of the surface; its sort is unchecked against measurements", "r²SCAN": 101.72, "RPBE": 101.68, "PBEsol": 101.59}], "agreement": {"margin": 0.1, "all methods": {"on_each_member's_sign": {"agree": 4, "disagree": 0}, "on_each_pair's_order": {"agree": 6, "disagree": 0}}, "RPBE against r²SCAN": {"on_each_member's_sign": {"agree": 4, "disagree": 0}, "on_each_pair's_order": {"agree": 6, "disagree": 0}, "mean_difference": 0.0175, "mean_absolute_difference_as_percent_of_the_mean_size": 0.0, "mean_absolute_difference_in_changes_between_members_as_percent_of_their_mean_size": 4.4}, "PBEsol against r²SCAN": {"on_each_member's_sign": {"agree": 4, "disagree": 0}, "on_each_pair's_order": {"agree": 6, "disagree": 0}, "mean_difference": 0.015, "mean_absolute_difference_as_percent_of_the_mean_size": 0.1, "mean_absolute_difference_in_changes_between_members_as_percent_of_their_mean_size": 11.6}}}, {"quantity": "shift of the named atom's line from the free molecule's, in eV", "methods_and_checks": ["Plane-wave PAW DFT in VASP 6.6.1, as the difference of total energies with and without a core hole, corrected on a surface for the hole's periodic images. Each functional takes the same structure, which r²SCAN+rVV10 in our DFT code relaxed, mostly from a learned potential's proposal. Each element's binding energies are tied to one measured line, so the functionals' agreement on their size shows little, and it's their changes between members that test them. The runs have a frozen core, and on our test molecules r²SCAN's 2p shifts of Al, Si, P and S were on average 6 to 7% larger than all-electron PySCF's, by up to 0.6 eV, and some metals' were off by as large a share or more. A small shift whose initial- and final-state parts nearly cancel can be off by a larger one. A member with unlike atoms of an element gives the sort that its note names. Unless the quantity names an element, that atom can be of another element from one member to the next, as the one that binds comes first. Outside metals each face has its own zero, its vacuum level, so a change of binding energy between faces includes that of their potentials, and spectra wouldn't show it as it stands. Members can differ in their site and coverage, and their own records have the known errors."], "members": [{"member": "SiH4", "note": "2p3/2 of Si in SiH2, bonded to 2 H, and to 3 Ru of the surface; counted from free SiH4's Si bonded to 4 H; its sort is unchecked against measurements", "r²SCAN": -2.43, "RPBE": -2.56, "PBEsol": -2.22}, {"member": "SiH3(NMe2)", "note": "2p3/2 of Si in C2H7NSi, bonded to N and H, and to 3 Ru of the surface; counted from free SiH3(NMe2)'s Si bonded to 3 H and N; its sort is unchecked against measurements", "r²SCAN": -1.72, "RPBE": -1.82, "PBEsol": -1.51}, {"member": "SiH2(NMe2)2", "note": "2p3/2 of Si in C4H12N2Si, bonded to 2 N, and to O and Ru of the surface; counted from free SiH2(NMe2)2's Si bonded to 2 H and 2 N; its sort is unchecked against measurements", "r²SCAN": -0.69, "RPBE": -0.79, "PBEsol": -0.56}, {"member": "SiH(NMe2)3", "note": "2p3/2 of Si in C6H18N3Si, bonded to 3 N, and to O of the surface; counted from free SiH(NMe2)3's Si bonded to H and 3 N; its sort is unchecked against measurements", "r²SCAN": 0.77, "RPBE": 0.63, "PBEsol": 0.8}], "agreement": {"margin": 0.1, "all methods": {"on_each_member's_sign": {"agree": 4, "disagree": 0}, "on_each_pair's_order": {"agree": 6, "disagree": 0}}, "RPBE against r²SCAN": {"on_each_member's_sign": {"agree": 4, "disagree": 0}, "on_each_pair's_order": {"agree": 6, "disagree": 0}, "mean_difference": -0.118, "mean_absolute_difference_as_percent_of_the_mean_size": 8.4, "mean_absolute_difference_in_changes_between_members_as_percent_of_their_mean_size": 1.4}, "PBEsol against r²SCAN": {"on_each_member's_sign": {"agree": 4, "disagree": 0}, "on_each_pair's_order": {"agree": 6, "disagree": 0}, "mean_difference": 0.145, "mean_absolute_difference_as_percent_of_the_mean_size": 10.3, "mean_absolute_difference_in_changes_between_members_as_percent_of_their_mean_size": 5.8}}}, {"quantity": "shift from the substrate's own line, of a surface atom that the species has changed, in eV", "methods_and_checks": ["Plane-wave PAW DFT in VASP 6.6.1, as the difference of total energies with and without a core hole, corrected on a surface for the hole's periodic images. Each functional takes the same structure, which r²SCAN+rVV10 in our DFT code relaxed, mostly from a learned potential's proposal. Each element's binding energies are tied to one measured line, so the functionals' agreement on their size shows little, and it's their changes between members that test them. The runs have a frozen core, and on our test molecules r²SCAN's 2p shifts of Al, Si, P and S were on average 6 to 7% larger than all-electron PySCF's, by up to 0.6 eV, and some metals' were off by as large a share or more. A small shift whose initial- and final-state parts nearly cancel can be off by a larger one. A member with unlike atoms of an element gives the sort that its note names. Unless the quantity names an element, that atom can be of another element from one member to the next, as the one that binds comes first. Outside metals each face has its own zero, its vacuum level, so a change of binding energy between faces includes that of their potentials, and spectra wouldn't show it as it stands. Members can differ in their site and coverage, and their own records have the known errors."], "members": [{"member": "SiH4", "note": "3d5/2 of surface Ru bonded to H, O and 9 Ru, and to Si of the species; its sort is unchecked against measurements", "r²SCAN": 0.01, "RPBE": 0.0, "PBEsol": -0.02}, {"member": "SiH3(NMe2)", "note": "3d5/2 of surface Ru bonded to H and 9 Ru, and to Si of the species; its sort is unchecked against measurements", "r²SCAN": -0.3, "RPBE": -0.28, "PBEsol": -0.3}, {"member": "SiH2(NMe2)2", "note": "3d5/2 of surface Ru bonded to 9 Ru, and to N of the species; its sort is unchecked against measurements", "r²SCAN": -0.05, "RPBE": -0.06, "PBEsol": -0.04}, {"member": "SiH(NMe2)3", "note": "3d5/2 of surface Ru bonded to H, O and 9 Ru; its sort is unchecked against measurements", "r²SCAN": 0.05, "RPBE": 0.04, "PBEsol": 0.04}], "agreement": {"margin": 0.1, "all methods": {"on_each_member's_sign": {"agree": 1, "disagree": 0, "too_close_to_tell": 3}, "on_each_pair's_order": {"agree": 3, "disagree": 0, "too_close_to_tell": 3}}, "RPBE against r²SCAN": {"on_each_member's_sign": {"agree": 1, "disagree": 0, "too_close_to_tell": 3}, "on_each_pair's_order": {"agree": 3, "disagree": 0, "too_close_to_tell": 3}, "mean_difference": -0.0025, "mean_absolute_difference_as_percent_of_the_mean_size": 12.2, "mean_absolute_difference_in_changes_between_members_as_percent_of_their_mean_size": 8.1}, "PBEsol against r²SCAN": {"on_each_member's_sign": {"agree": 1, "disagree": 0, "too_close_to_tell": 3}, "on_each_pair's_order": {"agree": 3, "disagree": 0, "too_close_to_tell": 3}, "mean_difference": -0.0075, "mean_absolute_difference_as_percent_of_the_mean_size": 12.2, "mean_absolute_difference_in_changes_between_members_as_percent_of_their_mean_size": 11.7}}}, {"quantity": "N 1s binding energy from the Fermi level, in eV", "methods_and_checks": ["Plane-wave PAW DFT in VASP 6.6.1, as the difference of total energies with and without a core hole, corrected on a surface for the hole's periodic images. Each functional takes the same structure, which r²SCAN+rVV10 in our DFT code relaxed, mostly from a learned potential's proposal. Each element's binding energies are tied to one measured line, so the functionals' agreement on their size shows little, and it's their changes between members that test them. The runs have a frozen core, and on our test molecules r²SCAN's 2p shifts of Al, Si, P and S were on average 6 to 7% larger than all-electron PySCF's, by up to 0.6 eV, and some metals' were off by as large a share or more. A small shift whose initial- and final-state parts nearly cancel can be off by a larger one. A member with unlike atoms of an element gives the sort that its note names. Unless the quantity names an element, that atom can be of another element from one member to the next, as the one that binds comes first. Outside metals each face has its own zero, its vacuum level, so a change of binding energy between faces includes that of their potentials, and spectra wouldn't show it as it stands. Members can differ in their site and coverage, and their own records have the known errors."], "members": [{"member": "SiH3(NMe2)", "note": "1s of N in C2H7NSi, bonded to 2 C and Si; its sort is unchecked against measurements", "r²SCAN": 398.61, "RPBE": 398.66, "PBEsol": 398.75}, {"member": "SiH2(NMe2)2", "note": "1s of N in C4H12N2Si, bonded to 2 C and Si, and to Ru of the surface; its sort is unchecked against measurements", "r²SCAN": 398.65, "RPBE": 398.72, "PBEsol": 398.84}, {"member": "SiH(NMe2)3", "note": "1s of N in C6H18N3Si, bonded to 2 C and Si; its own record has a doubt; its sort is unchecked against measurements. With a hole in every cell the work function is under 2 eV, so the species probably draws too many electrons.", "r²SCAN": 398.9, "RPBE": 398.93, "PBEsol": 399.01}], "agreement": {"margin": 0.1, "all methods": {"on_each_member's_sign": {"agree": 3, "disagree": 0}, "on_each_pair's_order": {"agree": 2, "disagree": 0, "too_close_to_tell": 1}}, "RPBE against r²SCAN": {"on_each_member's_sign": {"agree": 3, "disagree": 0}, "on_each_pair's_order": {"agree": 2, "disagree": 0, "too_close_to_tell": 1}, "mean_difference": 0.05, "mean_absolute_difference_as_percent_of_the_mean_size": 0.0, "mean_absolute_difference_in_changes_between_members_as_percent_of_their_mean_size": 13.8}, "PBEsol against r²SCAN": {"on_each_member's_sign": {"agree": 3, "disagree": 0}, "on_each_pair's_order": {"agree": 2, "disagree": 0, "too_close_to_tell": 1}, "mean_difference": 0.147, "mean_absolute_difference_as_percent_of_the_mean_size": 0.0, "mean_absolute_difference_in_changes_between_members_as_percent_of_their_mean_size": 27.6}}}, {"quantity": "C 1s binding energy from the Fermi level, in eV", "methods_and_checks": ["Plane-wave PAW DFT in VASP 6.6.1, as the difference of total energies with and without a core hole, corrected on a surface for the hole's periodic images. Each functional takes the same structure, which r²SCAN+rVV10 in our DFT code relaxed, mostly from a learned potential's proposal. Each element's binding energies are tied to one measured line, so the functionals' agreement on their size shows little, and it's their changes between members that test them. The runs have a frozen core, and on our test molecules r²SCAN's 2p shifts of Al, Si, P and S were on average 6 to 7% larger than all-electron PySCF's, by up to 0.6 eV, and some metals' were off by as large a share or more. A small shift whose initial- and final-state parts nearly cancel can be off by a larger one. A member with unlike atoms of an element gives the sort that its note names. Unless the quantity names an element, that atom can be of another element from one member to the next, as the one that binds comes first. Outside metals each face has its own zero, its vacuum level, so a change of binding energy between faces includes that of their potentials, and spectra wouldn't show it as it stands. Members can differ in their site and coverage, and their own records have the known errors."], "members": [{"member": "SiH3(NMe2)", "note": "1s of C in C2H7NSi, bonded to 3 H and N; its own record has a doubt; its sort is unchecked against measurements. With a hole in every cell the work function is under 2 eV, so the species probably draws too many electrons.", "r²SCAN": 285.92, "RPBE": 286.02, "PBEsol": 285.88}, {"member": "SiH2(NMe2)2", "note": "1s of C in C4H12N2Si, bonded to 3 H and N; the mean of 2 at 285.37 and 2 at 285.15 in r²SCAN; its own record has a doubt; its sort is unchecked against measurements. With a hole in every cell the work function is under 2 eV, so the species probably draws too many electrons.", "r²SCAN": 285.26, "RPBE": 285.31, "PBEsol": 285.22}, {"member": "SiH(NMe2)3", "note": "1s of C in C6H18N3Si, bonded to 3 H and N; its own record has a doubt; its sort is unchecked against measurements. With a hole in every cell the work function is under 2 eV, so the species probably draws too many electrons.", "r²SCAN": 286.17, "RPBE": 286.22, "PBEsol": 286.09}], "agreement": {"margin": 0.1, "all methods": {"on_each_member's_sign": {"agree": 3, "disagree": 0}, "on_each_pair's_order": {"agree": 3, "disagree": 0}}, "RPBE against r²SCAN": {"on_each_member's_sign": {"agree": 3, "disagree": 0}, "on_each_pair's_order": {"agree": 3, "disagree": 0}, "mean_difference": 0.0667, "mean_absolute_difference_as_percent_of_the_mean_size": 0.0, "mean_absolute_difference_in_changes_between_members_as_percent_of_their_mean_size": 5.5}, "PBEsol against r²SCAN": {"on_each_member's_sign": {"agree": 3, "disagree": 0}, "on_each_pair's_order": {"agree": 3, "disagree": 0}, "mean_difference": -0.0533, "mean_absolute_difference_as_percent_of_the_mean_size": 0.0, "mean_absolute_difference_in_changes_between_members_as_percent_of_their_mean_size": 4.4}}}]}